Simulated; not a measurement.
{"formula": "YNbPt2Sn2", "space_group": "Pmn2_1", "property": "elastic stiffness", "method": {"name": "r²SCAN, from the stresses under strains of about 1% with the atoms relaxed, at 0 K", "program": "dft", "known_error": "In our tests of r²SCAN on semiconductors and insulators without moments, the bulk modulus was typically 6% from the measured one (167 crystals), and the shear modulus 4%, mostly too high (57)."}, "notes": ["The constants are the independent ones, in Voigt's notation, with x along a and y in the plane of a and b.", "The first three moduli are a polycrystal's, as Hill's means of Reuss's and Voigt's bounds, and they give the sound speeds and the Debye temperature. The hydrostatic bulk modulus is a single crystal's, in the limit of zero pressure. The minimum conductivity is Cahill's estimate of what vibrations alone would carry in the same solid fully disordered, at high temperature, and isn't the crystal's.", "An elastically stable crystal can still have unstable vibrations.", "The values leave out spin–orbit coupling.", "The remaining notes are on the crystal's structure and ground state.", "In an intermetallic compound, boride, carbide or silicide of a transition metal, the gap in r²SCAN can be too wide as well as too narrow."], "structure": {"cell": {"a": 4.521, "b": 9.077, "c": 6.426}, "sites": [["Y", "2a", 0, 0.1232, 0], ["Nb", "2a", 0, 0.6225, 0.0083], ["Pt", "2a", 0, 0.3892, 0.2689], ["Pt", "2a", 0, 0.8545, 0.2358], ["Sn", "2a", 0, 0.1292, 0.4931], ["Sn", "2a", 0, 0.6243, 0.5191]], "relaxed_in": "r²SCAN", "starting_structure": "a calculated one from the Open Quantum Materials Database"}, "values": {"bulk_modulus_GPa": 131, "shear_modulus_GPa": 61.4, "young_modulus_GPa": 159, "poisson_ratio": 0.3, "elastically_stable": true, "elastic_constants_GPa": {"C11": 222, "C12": 85.2, "C13": 95.6, "C22": 206, "C23": 90.2, "C33": 208, "C44": 63.7, "C55": 67.7, "C66": 54.8}, "density_g_per_cm3": 10.2, "hydrostatic_bulk_modulus_GPa": 131, "bulk_modulus_bounds_GPa": [131, 131], "shear_modulus_bounds_GPa": [61.2, 61.6], "universal_anisotropy_index": 0.03, "bulk_over_shear_modulus": 2.13, "young_moduli_along_x_y_z_GPa": [167, 156, 150], "linear_compressibilities_along_x_y_z_per_TPa": [2.35, 2.77, 2.53], "longitudinal_sound_speed_km_per_s": 4.57, "transverse_sound_speed_km_per_s": 2.45, "mean_sound_speed_km_per_s": 2.74, "debye_temperature_K": 291, "minimum_lattice_thermal_conductivity_W_per_m_K": 0.67}, "ground_state": {"method": "r²SCAN", "program": "dft", "energy_above_hull_meV_per_atom": 0, "magnetic_order": "none"}, "run_times": {"this_property": ["r²SCAN relaxation in a fixed cell for the elastic constants, 7 runs (12 atoms, 210 k-points): from 24 s (3 steps) to 57 s (4 steps) on 16 vCPUs (AMD EPYC), summing to 5.4 min."]}}